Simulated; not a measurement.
{"formula": "Ba2RhPdIn6", "space_group": "Immm", "property": "surface energy and work function", "of": {"face": "(0 1 1)", "terminations": ["Pd, with Ba at 1.25 Å beneath it as cut", "Ba, with In at 0.26 Å beneath it as cut"]}, "method": {"name": "r²SCAN on a slab", "program": "dft", "known_error": "In our r²SCAN tests, work functions were 0.2 eV too low on average and up to 0.7 (37 faces of 16 crystals), and five elements' mean surface energies within 21% of measurement; compounds' are untested."}, "notes": ["The surface stress is rough: in our test on one face of a metal, it went from 0.8 to 1.9 N/m with the mesh and the thickness.", "The cut breaks 12.8 Ba–In (3.68 to 3.72 Å), 6.4 Pd–In (2.59 to 2.65 Å) and 2.1 Ba–Ba (4.31 Å) bonds per nm², for the two new faces together.", "The slab's two sides differ, so its energy and stress are their means, and any pair of numbers is in the order of the terminations.", "The slab is bare and stoichiometric. A learned potential (PET-OMat) chose its cut and starting positions, from which r²SCAN relaxed it, with its middle held. A reconstruction may have been missed, and no other thickness was tried."], "caution": "Some of these results are doubtful; see the notes after them.", "values": {"mean_surface_energy_J_per_m2": 0.66, "work_function_eV": [3.44, 3.19], "mean_tensile_surface_stress_averaged_over_directions_N_per_m": 0.8, "outer_atoms_move_out_from_slab_middle_A": [{"Pd": -0.57}, {"Ba": -0.32}]}, "structure": {"cell": {"a": 7.368, "b": 7.393, "c": 10.331}, "sites": [["Ba", "4i", 0, 0, 0.2915], ["Rh", "2b", 0, 0.5, 0.5], ["Pd", "2d", 0.5, 0, 0.5], ["In", "4j", 0.5, 0, 0.249], ["In", "8n", 0.2156, 0.2134, 0]], "relaxed_in": "r²SCAN", "starting_structure": "a calculated one from the Alexandria database", "slab": {"atoms": 30, "thickness_A": 18.0, "surface_cell": {"a": 7.37, "b": 7.34, "gamma": 120.1}}}, "ground_state": {"method": "r²SCAN", "program": "dft", "energy_above_hull_meV_per_atom": 111, "magnetic_order": "none"}, "notes_on_the_results": {"notes": ["Relaxed in the learned potential, the crystal itself gains a little by distorting, which may have lowered this surface energy by up to 0.06 J/m².", "Another cut of this face gives 0.68 J/m²."]}, "run_times": {"this_property": ["The learned potential PET-OMat, first guess at the structure, which DFT may not use (10 atoms): 7 s on 4 vCPUs (AMD EPYC).", "The learned potential PET-OMat, screening and relaxations of candidate slabs, 4 runs (at most 112 atoms): from 1.8 min (1 face) to 7.7 min (12 faces) on 16 vCPUs (AMD EPYC), summing to 14 min.", "r²SCAN relaxation in a fixed cell, 5 runs (cell with vacuum): from 4.4 min (30 atoms, 20 k-points, 4 steps) to 40 min (60 atoms, 15 k-points, 8 steps) on 16 vCPUs (AMD EPYC), summing to 89 min.", "r²SCAN single point, 8 runs: from 43 s (10 atoms, 704 k-points) to 2.7 min (30 atoms, 64 k-points, cell with vacuum) on 16 vCPUs, summing to 15 min.", "r²SCAN single point, 2 runs (60 atoms, 40 k-points, cell with vacuum): 3.9 to 4.9 min each on 32 vCPUs (AMD EPYC).", "Together these used 36 vCPU-hours.", "These runs were for 5 cuts of its faces together."]}}